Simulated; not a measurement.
{"material": "PtZn on Si(001)", "family": "metallic compounds on silicon and germanium", "design": {"semiconductor": "Si", "face": "(001)", "contact": "PtZn"}, "name": "PtZn on Si(001)", "semiconductor": "Si", "semiconductor_face": "(001)", "contact": "PtZn", "contact_structure": "relaxed from COD 1522602", "contact_space_group": "P4/mmm", "spin": "none, so any magnetic order is left out", "terminating_element": null, "segregated_element": null, "method": "Periodic cells of alternating semiconductor and contact, each with two interfaces and its own orientation of the contact, which takes the strain. The learned potential PET-MAD chose each cell's endings and arrangement. Our DFT code then relaxed all but the semiconductor's middle in r²SCAN (PAW, 480 eV). A barrier joins r²SCAN's Fermi level to the bulk's HSE06 band edges through the electrostatic potential in that middle, with spin–orbit coupling in the valence edge. It and the interface energy are means of the cell's two interfaces. The interface energy is against the bulk semiconductor and the strained contact, whose strain energy is the learned potential's, at the chemical potentials given, and against the pure element for any added atoms. A relaxation has settled once its forces are under 0.12 eV/Å and the next step promises under 0.03 eV, or once they are under 0.35 eV/Å and two steps have gained under 0.03 eV.", "check_against_measurements": {"summary": "This method failed its comparison with measurements on such contacts. Against published barriers of 12 compound contacts on Si and Ge, half of them sputtered nitrides and most with one reading, it was 0.30 eV off (root mean square). The difference between two contacts was 0.36 eV off, which is worse than the 0.26 eV of predicting none, and had the right sign in only 7 of 18 pairs that differ by 0.2 eV or more. Three of the nitrides, including the worst miss, had an amorphous layer at the interface, which the calculation lacks, but it fails without them too. SiGe and interface energies are unchecked. So these values are this method's, and aren't known to be a real contact's.", "properties": {}}, "notes": ["every interface is clean and at 0 K; the search lets the outer 3 to 4 Å of each crystal mix, which for a reactive metal can take up most or all of the contact, as that may be only 11 Å thick", "the search is short and can miss the lowest arrangement, and the barriers have no image lowering or band bending", "the k-mesh is shifted to leave out the zone's centre, so states at a band's very edge aren't sampled; a negative barrier means that the Fermi level lies in the band, and its size is rough", "VASP supplied the band edges' small steps from the k-mesh to the true extrema, and the spin–orbit shift"], "caution": "Some of these results are doubtful; see the notes after them.", "electron_barrier_eV": 0.61, "hole_barrier_eV": 0.51, "hse06_band_gap_eV": 1.12, "interface_energy_J_per_m2": 0.23, "values_are": "means over the cells", "cells_without_a_result": 0, "barrier_standard_error_eV": 0.07, "barrier_standard_error_is": "from the 0.14 eV by which such a contact's cells usually scatter", "chemical_potentials_against_the_elements_eV": {"Si": 0.0, "Pt": -0.63, "Zn": -0.63}, "cells": [{"contact_face": "(001)", "contact_strains_percent": [0.4, 0.4], "area_angstrom2": 74.0, "formula": "Pt48Si79Zn36", "electron_barrier_eV": 0.59, "hole_barrier_eV": 0.53, "interface_energy_J_per_m2": 0.43, "depth_of_the_deepest_atom_whose_bonding_differs_from_the_bulks_angstrom": 5.5, "k_mesh": [4, 4, 1], "largest_force_eV_per_angstrom": 0.111, "relaxation_settled": true, "thickest_mixed_layer_angstrom": 3.0, "contact_atoms": 84, "contact_atoms_over_3.6_angstrom_from_the_semiconductors": 50, "structure_from_the_learned_potential": {"lattice_angstrom": [[3.846, 7.693, 0.0], [-7.693, 3.846, 0.0], [-1.493, 2.75, 37.134]], "species": ["Zn", "Zn", "Zn", "Zn", "Zn", "Zn", "Zn", "Zn", "Zn", "Pt", "Pt", "Pt", "Pt", "Pt", "Pt", "Pt", "Pt", "Pt", "Si", "Si", "Si", "Si", "Si", "Si", "Pt", "Si", "Pt", "Si", "Si", "Si", "Si", "Si", "Si", "Si", "Si", "Si", "Si", "Si", "Si", "Si", "Si", "Si", "Si", "Si", "Si", "Si", "Si", "Si", "Si", "Si", "Si", "Si", "Si", "Si", "Si", "Si", "Si", "Si", "Si", "Si", "Si", "Si", "Si", "Si", "Si", "Si", "Si", "Si", "Si", "Si", "Si", "Si", "Si", "Si", "Si", "Si", "Si", "Si", "Si", "Si", "Si", "Si", "Si", "Si", "Si", "Si", "Si", "Si", "Pt", "Pt", "Si", "Si", "Si", "Si", "Pt", "Pt", "Si", "Pt", "Si", "Si", "Si", "Si", "Si", "Pt", "Si", "Pt", "Pt", "Pt", "Pt", "Zn", "Zn", "Zn", "Zn", "Zn", "Zn", "Zn", "Zn", "Zn", "Pt", "Pt", "Pt", "Pt", "Pt", "Pt", "Pt", "Pt", "Pt", "Zn", "Zn", "Zn", "Zn", "Zn", "Zn", "Zn", "Zn", "Zn", "Pt", "Pt", "Pt", "Pt", "Pt", "Pt", "Pt", "Pt", "Pt", "Zn", "Zn", "Zn", "Zn", "Zn", "Zn", "Zn", "Zn", "Zn", "Pt", "Pt", "Pt", "Pt", "Pt", "Pt", "Pt", "Pt", "Pt"], "cartesian_positions_angstrom": [[0.7, 1.087, -13.25], [-0.615, 4.881, -13.203], [-3.277, 6.254, -13.16], [-4.478, 3.62, -13.186], [-1.892, 2.352, -13.204], [1.94, 3.617, -13.085], [-1.912, 8.807, -13.267], [3.304, 6.113, -13.204], [0.658, 7.527, -13.214], [-5.301, 5.587, -11.305], [-0.214, 2.873, -11.003], [-6.289, 2.964, -11.482], [-2.608, 4.339, -11.494], [-3.503, 1.748, -11.068], [-1.174, 0.347, -11.649], [1.347, 5.589, -11.423], [-1.269, 6.948, -11.575], [-3.848, 8.178, -10.971], [0.424, 0.729, -9.887], [-0.603, 5.052, -10.229], [-3.388, 6.057, -9.992], [-1.613, 8.789, -10.055], [-1.89, 2.026, -9.331], [2.216, 5.496, -9.207], [4.594, 6.072, -8.667], [-5.504, 5.706, -8.744], [0.323, 7.53, -8.555], [2.639, 7.678, -8.059], [-1.709, 5.832, -8.353], [-1.918, 3.683, -7.468], [1.87, 3.844, -7.547], [-2.024, 8.057, -7.462], [-0.089, 7.74, -6.17], [-3.785, 3.797, -6.085], [-3.939, 7.7, -6.122], [-7.635, 3.878, -6.088], [-0.004, 3.813, -6.132], [-5.69, 3.801, -7.398], [0.0, 9.616, -4.76], [-3.846, 5.77, -4.76], [-3.846, 9.616, -4.76], [0.0, 1.923, -4.76], [0.0, 5.77, -4.76], [1.923, 5.77, -3.4], [-1.923, 1.923, -3.4], [-1.923, 5.77, -3.4], [-1.923, 9.616, -3.4], [-5.77, 5.77, -3.4], [1.923, 7.693, -2.04], [-1.923, 3.846, -2.04], [-1.923, 7.693, -2.04], [-5.77, 3.846, -2.04], [-5.77, 7.693, -2.04], [-3.846, 7.693, -0.68], [-7.693, 3.846, -0.68], [0.0, 3.846, -0.68], [0.0, 7.693, -0.68], [-3.846, 3.846, -0.68], [-3.846, 9.616, 0.68], [0.0, 1.923, 0.68], [0.0, 5.77, 0.68], [0.0, 9.616, 0.68], [-3.846, 5.77, 0.68], [-1.923, 5.77, 2.04], [-1.923, 9.616, 2.04], [-5.77, 5.77, 2.04], [1.923, 5.77, 2.04], [-1.923, 1.923, 2.04], [-1.923, 7.693, 3.4], [-5.77, 3.846, 3.4], [-5.77, 7.693, 3.4], [1.923, 7.693, 3.4], [-1.923, 3.846, 3.4], [0.0, 3.846, 4.76], [0.0, 7.693, 4.76], [-3.846, 3.846, 4.76], [-3.846, 7.693, 4.76], [-3.846, 11.539, 4.76], [0.044, 5.778, 6.109], [0.034, 9.645, 6.105], [-3.97, 5.765, 6.131], [-3.864, 9.573, 6.096], [0.046, 1.936, 6.119], [1.948, 5.666, 7.484], [-1.872, 1.936, 7.482], [-2.24, 8.762, 7.594], [-1.607, 6.459, 7.642], [-5.905, 5.967, 7.713], [-4.441, 2.492, 8.391], [-3.504, 5.219, 8.465], [1.993, 7.653, 8.718], [-1.766, 3.665, 9.102], [-3.598, 7.55, 9.158], [-5.962, 4.066, 9.195], [1.76, 3.99, 9.212], [-0.294, 7.603, 9.578], [-0.181, 5.28, 9.934], [3.532, 7.826, 10.519], [-4.338, 2.181, 10.81], [-3.302, 4.738, 10.884], [0.828, 2.352, 10.919], [-4.71, 9.331, 10.93], [-2.27, 7.6, 11.034], [-1.858, 2.665, 11.336], [1.289, 8.016, 11.389], [-5.444, 4.442, 11.769], [1.051, 4.516, 11.971], [-1.51, 5.647, 12.072], [-2.638, 9.601, 12.128], [0.536, 6.532, 13.571], [-5.931, 6.364, 13.581], [-3.504, 5.101, 13.64], [-4.682, 8.934, 13.645], [-2.124, 1.282, 13.669], [-7.267, 3.865, 13.686], [-0.855, 3.678, 13.654], [-2.114, 7.647, 13.705], [-4.634, 2.572, 13.763], [-4.056, 7.017, 15.362], [-1.462, 5.725, 15.259], [1.094, 4.459, 15.265], [-5.328, 4.494, 15.387], [-2.75, 3.19, 15.37], [-0.181, 1.887, 15.366], [-2.78, 9.579, 15.354], [-0.18, 8.307, 15.371], [2.38, 7.04, 15.352], [-4.704, 8.946, 17.07], [-2.114, 7.643, 17.053], [0.44, 6.349, 17.047], [-5.976, 6.415, 17.094], [-3.372, 5.111, 17.077], [-0.811, 3.848, 17.069], [-7.237, 3.812, 17.1], [-4.692, 2.546, 17.078], [-2.108, 1.262, 17.095], [-4.03, 7.028, 18.78], [-1.471, 5.75, 18.8], [1.089, 4.47, 18.813], [-5.31, 4.462, 18.8], [-2.756, 3.183, 18.786], [-0.191, 1.902, 18.795], [-2.752, 9.576, 18.782], [-0.199, 8.301, 18.76], [2.366, 7.018, 18.784], [-4.661, 8.941, 20.508], [-2.11, 7.679, 20.529], [0.436, 6.406, 20.507], [-5.947, 6.397, 20.505], [-3.384, 5.114, 20.516], [-0.84, 3.828, 20.51], [-7.242, 3.8, 20.494], [-4.68, 2.507, 20.519], [-2.137, 1.249, 20.503], [-4.045, 7.029, 22.267], [-1.462, 5.75, 22.245], [1.099, 4.478, 22.223], [-5.31, 4.464, 22.194], [-2.75, 3.17, 22.224], [-0.184, 1.894, 22.185], [-2.767, 9.586, 22.27], [-0.18, 8.288, 22.299], [2.361, 7.008, 22.209]]}, "structure_relaxed_in_r2scan": {"lattice_angstrom": [[3.846, 7.693, 0.0], [-7.693, 3.846, 0.0], [-1.512, 2.753, 37.105]], "species": ["Zn", "Zn", "Zn", "Zn", "Zn", "Zn", "Zn", "Zn", "Zn", "Pt", "Pt", "Pt", "Pt", "Pt", "Pt", "Pt", "Pt", "Pt", "Si", "Si", "Si", "Si", "Si", "Si", "Pt", "Si", "Pt", "Si", "Si", "Si", "Si", "Si", "Si", "Si", "Si", "Si", "Si", "Si", "Si", "Si", "Si", "Si", "Si", "Si", "Si", "Si", "Si", "Si", "Si", "Si", "Si", "Si", "Si", "Si", "Si", "Si", "Si", "Si", "Si", "Si", "Si", "Si", "Si", "Si", "Si", "Si", "Si", "Si", "Si", "Si", "Si", "Si", "Si", "Si", "Si", "Si", "Si", "Si", "Si", "Si", "Si", "Si", "Si", "Si", "Si", "Si", "Si", "Si", "Pt", "Pt", "Si", "Si", "Si", "Si", "Pt", "Pt", "Si", "Pt", "Si", "Si", "Si", "Si", "Si", "Pt", "Si", "Pt", "Pt", "Pt", "Pt", "Zn", "Zn", "Zn", "Zn", "Zn", "Zn", "Zn", "Zn", "Zn", "Pt", "Pt", "Pt", "Pt", "Pt", "Pt", "Pt", "Pt", "Pt", "Zn", "Zn", "Zn", "Zn", "Zn", "Zn", "Zn", "Zn", "Zn", "Pt", "Pt", "Pt", "Pt", "Pt", "Pt", "Pt", "Pt", "Pt", "Zn", "Zn", "Zn", "Zn", "Zn", "Zn", "Zn", "Zn", "Zn", "Pt", "Pt", "Pt", "Pt", "Pt", "Pt", "Pt", "Pt", "Pt"], "cartesian_positions_angstrom": [[0.732, 1.091, -13.232], [-0.613, 4.861, -13.183], [-3.282, 6.264, -13.13], [-4.461, 3.629, -13.152], [-1.87, 2.361, -13.188], [1.97, 3.606, -13.081], [-1.904, 8.8, -13.252], [3.326, 6.081, -13.175], [0.659, 7.517, -13.176], [-5.32, 5.626, -11.26], [-0.217, 2.885, -10.977], [-6.275, 2.966, -11.477], [-2.607, 4.378, -11.45], [-3.475, 1.796, -11.072], [-1.155, 0.341, -11.672], [1.358, 5.535, -11.404], [-1.255, 6.927, -11.554], [-3.792, 8.161, -10.931], [0.41, 0.714, -9.905], [-0.581, 5.064, -10.194], [-3.426, 6.05, -9.919], [-1.566, 8.812, -10.078], [-1.892, 2.008, -9.316], [2.324, 5.406, -9.238], [4.652, 6.089, -8.72], [-5.52, 5.693, -8.71], [0.19, 7.629, -8.553], [2.568, 7.618, -8.095], [-1.733, 5.82, -8.321], [-1.928, 3.663, -7.462], [1.849, 3.835, -7.547], [-2.041, 8.116, -7.438], [-0.129, 7.743, -6.15], [-3.807, 3.798, -6.085], [-3.959, 7.69, -6.131], [-7.691, 3.879, -6.097], [-0.014, 3.815, -6.128], [-5.731, 3.81, -7.36], [0.0, 9.616, -4.76], [-3.846, 5.77, -4.76], [-3.846, 9.616, -4.76], [0.0, 1.923, -4.76], [0.0, 5.77, -4.76], [1.923, 5.77, -3.4], [-1.923, 1.923, -3.4], [-1.923, 5.77, -3.4], [-1.923, 9.616, -3.4], [-5.77, 5.77, -3.4], [1.923, 7.693, -2.04], [-1.923, 3.846, -2.04], [-1.923, 7.693, -2.04], [-5.77, 3.846, -2.04], [-5.77, 7.693, -2.04], [-3.846, 7.693, -0.68], [-7.693, 3.846, -0.68], [0.0, 3.846, -0.68], [0.0, 7.693, -0.68], [-3.846, 3.846, -0.68], [-3.846, 9.616, 0.68], [0.0, 1.923, 0.68], [0.0, 5.77, 0.68], [0.0, 9.616, 0.68], [-3.846, 5.77, 0.68], [-1.923, 5.77, 2.04], [-1.923, 9.616, 2.04], [-5.77, 5.77, 2.04], [1.923, 5.77, 2.04], [-1.923, 1.923, 2.04], [-1.923, 7.693, 3.4], [-5.77, 3.846, 3.4], [-5.77, 7.693, 3.4], [1.923, 7.693, 3.4], [-1.923, 3.846, 3.4], [0.0, 3.846, 4.76], [0.0, 7.693, 4.76], [-3.846, 3.846, 4.76], [-3.846, 7.693, 4.76], [-3.846, 11.539, 4.76], [0.056, 5.763, 6.12], [0.049, 9.651, 6.106], [-3.956, 5.766, 6.115], [-3.863, 9.58, 6.094], [0.056, 1.925, 6.11], [1.96, 5.653, 7.486], [-1.855, 1.93, 7.473], [-2.203, 8.777, 7.56], [-1.66, 6.472, 7.569], [-5.89, 5.97, 7.683], [-4.424, 2.518, 8.415], [-3.565, 5.267, 8.507], [1.973, 7.637, 8.701], [-1.799, 3.672, 9.074], [-3.543, 7.629, 9.176], [-5.949, 4.091, 9.228], [1.743, 3.952, 9.195], [-0.319, 7.599, 9.55], [-0.218, 5.278, 9.95], [3.506, 7.786, 10.507], [-4.354, 2.196, 10.824], [-3.331, 4.775, 10.894], [0.7, 2.376, 10.961], [-4.66, 9.311, 10.942], [-2.239, 7.61, 11.077], [-1.884, 2.682, 11.323], [1.274, 8.042, 11.366], [-5.483, 4.501, 11.759], [1.079, 4.536, 11.933], [-1.521, 5.626, 12.072], [-2.61, 9.626, 12.141], [0.544, 6.528, 13.58], [-5.938, 6.382, 13.608], [-3.523, 5.106, 13.658], [-4.675, 8.948, 13.656], [-2.142, 1.291, 13.693], [-7.295, 3.896, 13.662], [-0.827, 3.672, 13.648], [-2.114, 7.665, 13.724], [-4.622, 2.576, 13.779], [-4.049, 7.029, 15.369], [-1.465, 5.727, 15.239], [1.101, 4.46, 15.287], [-5.342, 4.485, 15.386], [-2.752, 3.198, 15.385], [-0.189, 1.894, 15.388], [-2.782, 9.597, 15.376], [-0.194, 8.301, 15.382], [2.382, 7.04, 15.366], [-4.707, 8.946, 17.076], [-2.115, 7.642, 17.061], [0.432, 6.343, 17.045], [-5.97, 6.413, 17.089], [-3.374, 5.12, 17.071], [-0.811, 3.865, 17.06], [-7.238, 3.817, 17.105], [-4.693, 2.544, 17.076], [-2.119, 1.261, 17.09], [-4.037, 7.025, 18.776], [-1.473, 5.748, 18.8], [1.088, 4.469, 18.824], [-5.308, 4.455, 18.801], [-2.762, 3.186, 18.775], [-0.195, 1.912, 18.771], [-2.752, 9.582, 18.784], [-0.201, 8.303, 18.766], [2.36, 7.026, 18.769], [-4.654, 8.944, 20.494], [-2.115, 7.677, 20.52], [0.434, 6.408, 20.497], [-5.953, 6.378, 20.493], [-3.386, 5.109, 20.514], [-0.855, 3.822, 20.499], [-7.246, 3.812, 20.481], [-4.678, 2.51, 20.515], [-2.134, 1.256, 20.495], [-4.058, 7.031, 22.254], [-1.462, 5.748, 22.235], [1.096, 4.47, 22.188], [-5.314, 4.454, 22.207], [-2.759, 3.166, 22.237], [-0.189, 1.9, 22.182], [-2.766, 9.584, 22.263], [-0.19, 8.294, 22.3], [2.36, 7.01, 22.18]]}}, {"contact_face": "(111)", "contact_strains_percent": [-4.2, -4.7], "area_angstrom2": 59.2, "formula": "Pt31Si72Zn24", "electron_barrier_eV": 0.74, "hole_barrier_eV": 0.38, "interface_energy_J_per_m2": -0.14, "k_mesh": [4, 4, 1], "largest_force_eV_per_angstrom": 0.046, "relaxation_settled": true, "thickest_mixed_layer_angstrom": 1.8, "contact_atoms": 55, "contact_atoms_over_3.6_angstrom_from_the_semiconductors": 28, "structure_from_the_learned_potential": {"lattice_angstrom": [[7.693, 0.0, 0.0], [0.0, 7.693, 0.0], [3.711, 3.748, 37.186]], "species": ["Zn", "Zn", "Zn", "Zn", "Pt", "Pt", "Pt", "Pt", "Zn", "Zn", "Zn", "Zn", "Pt", "Pt", "Si", "Si", "Si", "Si", "Pt", "Pt", "Pt", "Pt", "Si", "Si", "Si", "Si", "Si", "Si", "Si", "Si", "Si", "Si", "Si", "Si", "Si", "Si", "Si", "Si", "Si", "Si", "Si", "Si", "Si", "Si", "Si", "Si", "Si", "Si", "Si", "Si", "Si", "Si", "Si", "Si", "Si", "Si", "Si", "Si", "Si", "Si", "Si", "Si", "Si", "Si", "Si", "Si", "Si", "Si", "Si", "Si", "Si", "Si", "Si", "Si", "Si", "Si", "Si", "Si", "Si", "Si", "Si", "Si", "Si", "Si", "Si", "Pt", "Si", "Pt", "Pt", "Pt", "Si", "Si", "Si", "Si", "Pt", "Zn", "Zn", "Zn", "Zn", "Pt", "Pt", "Pt", "Pt", "Zn", "Zn", "Zn", "Zn", "Pt", "Pt", "Pt", "Pt", "Zn", "Zn", "Zn", "Zn", "Pt", "Pt", "Pt", "Pt", "Zn", "Zn", "Zn", "Zn", "Pt", "Pt", "Pt", "Pt"], "cartesian_positions_angstrom": [[7.072, 1.932, -16.026], [7.071, 5.776, -16.02], [3.235, 3.861, -15.968], [3.234, 7.692, -15.969], [1.846, 1.928, -15.08], [1.839, 5.777, -15.072], [5.582, 0.004, -14.91], [5.581, 3.852, -14.909], [0.473, 3.849, -14.329], [0.472, 0.011, -14.328], [4.102, 5.776, -13.908], [4.103, 1.928, -13.906], [6.716, 5.775, -13.234], [6.711, 1.929, -13.231], [1.821, 1.932, -12.61], [1.82, 5.78, -12.606], [5.587, 3.854, -12.348], [5.587, 7.697, -12.349], [0.325, 7.7, -11.669], [0.326, 3.853, -11.67], [3.338, 7.701, -11.658], [3.338, 3.856, -11.658], [3.78, 1.934, -10.253], [3.78, 5.78, -10.253], [0.089, 5.778, -10.201], [0.089, 1.932, -10.201], [5.771, 5.774, -8.934], [5.771, 1.927, -8.934], [1.949, 5.777, -8.779], [1.949, 1.93, -8.779], [5.767, 7.697, -7.544], [5.767, 3.85, -7.544], [1.932, 3.853, -7.441], [1.932, 7.7, -7.441], [3.868, 3.847, -6.122], [3.868, 0.001, -6.122], [-0.017, 3.847, -6.129], [-0.017, 0.001, -6.129], [3.846, 5.77, -4.76], [3.846, 1.923, -4.76], [0.0, 5.77, -4.76], [0.0, 1.923, -4.76], [5.77, 1.923, -3.4], [5.77, 5.77, -3.4], [1.923, 1.923, -3.4], [1.923, 5.77, -3.4], [5.77, 3.846, -2.04], [5.77, 7.693, -2.04], [1.923, 3.846, -2.04], [1.923, 7.693, -2.04], [0.0, 0.0, -0.68], [0.0, 3.846, -0.68], [3.846, 0.0, -0.68], [3.846, 3.846, -0.68], [0.0, 1.923, 0.68], [0.0, 5.77, 0.68], [3.846, 1.923, 0.68], [3.846, 5.77, 0.68], [1.923, 5.77, 2.04], [1.923, 1.923, 2.04], [5.77, 5.77, 2.04], [5.77, 1.923, 2.04], [1.923, 7.693, 3.4], [1.923, 3.846, 3.4], [5.77, 7.693, 3.4], [5.77, 3.846, 3.4], [3.846, 3.846, 4.76], [3.846, 0.0, 4.76], [0.0, 3.846, 4.76], [0.0, 0.0, 4.76], [3.846, 5.784, 6.142], [3.855, 1.909, 6.142], [7.694, 5.769, 6.102], [7.678, 1.92, 6.12], [5.801, 5.813, 7.473], [1.903, 1.89, 7.476], [1.891, 5.802, 7.49], [5.783, 1.867, 7.518], [5.662, 3.868, 8.785], [1.812, 3.836, 8.789], [1.854, 0.009, 8.92], [6.024, 7.652, 8.971], [3.916, 7.601, 10.07], [3.719, 3.872, 10.143], [7.58, 3.872, 10.16], [0.208, 0.099, 10.621], [6.624, 1.965, 11.313], [4.082, 1.896, 11.469], [6.55, 5.603, 11.546], [3.684, 5.756, 11.62], [1.325, 6.087, 11.979], [1.718, 1.495, 12.014], [5.45, 7.586, 12.408], [5.237, 3.877, 12.512], [0.497, 3.527, 12.557], [3.13, 7.63, 13.625], [3.025, 3.705, 13.616], [6.757, 1.84, 13.959], [6.804, 5.661, 14.058], [1.628, 5.678, 14.348], [1.597, 1.793, 14.481], [5.431, 7.619, 14.813], [5.334, 3.752, 14.878], [0.181, 3.771, 15.631], [0.174, 7.57, 15.632], [3.952, 5.705, 15.611], [3.949, 1.814, 15.657], [6.401, 5.674, 16.679], [2.54, 7.591, 16.445], [6.438, 1.841, 16.649], [2.563, 3.773, 16.479], [4.961, 3.742, 17.547], [1.14, 5.677, 17.492], [4.965, 7.62, 17.513], [1.149, 1.837, 17.472], [7.426, 7.603, 18.458], [3.508, 1.824, 18.399], [7.428, 3.756, 18.465], [3.529, 5.693, 18.373], [5.983, 5.682, 19.344], [2.097, 7.592, 19.369], [5.983, 1.831, 19.335], [2.103, 3.768, 19.36], [0.687, 1.832, 20.373], [4.531, 3.755, 20.193], [0.674, 5.678, 20.393], [4.536, 7.604, 20.195]]}, "structure_relaxed_in_r2scan": {"lattice_angstrom": [[7.693, 0.0, 0.0], [0.0, 7.693, 0.0], [3.673, 3.763, 37.192]], "species": ["Zn", "Zn", "Zn", "Zn", "Pt", "Pt", "Pt", "Pt", "Zn", "Zn", "Zn", "Zn", "Pt", "Pt", "Si", "Si", "Si", "Si", "Pt", "Pt", "Pt", "Pt", "Si", "Si", "Si", "Si", "Si", "Si", "Si", "Si", "Si", "Si", "Si", "Si", "Si", "Si", "Si", "Si", "Si", "Si", "Si", "Si", "Si", "Si", "Si", "Si", "Si", "Si", "Si", "Si", "Si", "Si", "Si", "Si", "Si", "Si", "Si", "Si", "Si", "Si", "Si", "Si", "Si", "Si", "Si", "Si", "Si", "Si", "Si", "Si", "Si", "Si", "Si", "Si", "Si", "Si", "Si", "Si", "Si", "Si", "Si", "Si", "Si", "Si", "Si", "Pt", "Si", "Pt", "Pt", "Pt", "Si", "Si", "Si", "Si", "Pt", "Zn", "Zn", "Zn", "Zn", "Pt", "Pt", "Pt", "Pt", "Zn", "Zn", "Zn", "Zn", "Pt", "Pt", "Pt", "Pt", "Zn", "Zn", "Zn", "Zn", "Pt", "Pt", "Pt", "Pt", "Zn", "Zn", "Zn", "Zn", "Pt", "Pt", "Pt", "Pt"], "cartesian_positions_angstrom": [[7.07, 1.931, -16.0], [7.074, 5.768, -15.998], [3.226, 3.854, -15.947], [3.225, 7.691, -15.963], [1.841, 1.921, -15.063], [1.836, 5.776, -15.058], [5.564, 0.003, -14.904], [5.558, 3.85, -14.891], [0.481, 3.847, -14.324], [0.477, 0.004, -14.319], [4.094, 5.78, -13.893], [4.092, 1.918, -13.885], [6.715, 5.773, -13.237], [6.714, 1.923, -13.234], [1.757, 1.921, -12.617], [1.755, 5.774, -12.612], [5.618, 3.85, -12.33], [5.618, 7.692, -12.327], [0.281, 7.693, -11.636], [0.288, 3.849, -11.648], [3.374, 7.697, -11.679], [3.379, 3.849, -11.677], [3.794, 1.925, -10.271], [3.792, 5.775, -10.27], [0.06, 5.768, -10.185], [0.059, 1.926, -10.187], [5.753, 5.771, -8.93], [5.755, 1.926, -8.929], [1.952, 5.769, -8.798], [1.951, 1.926, -8.799], [5.757, 7.694, -7.542], [5.755, 3.848, -7.54], [1.938, 3.847, -7.45], [1.939, 7.694, -7.453], [3.868, 3.847, -6.119], [3.869, 0.0, -6.121], [-0.02, 3.847, -6.138], [-0.018, 0.0, -6.138], [3.846, 5.77, -4.76], [3.846, 1.923, -4.76], [0.0, 5.77, -4.76], [0.0, 1.923, -4.76], [5.77, 1.923, -3.4], [5.77, 5.77, -3.4], [1.923, 1.923, -3.4], [1.923, 5.77, -3.4], [5.77, 3.846, -2.04], [5.77, 7.693, -2.04], [1.923, 3.846, -2.04], [1.923, 7.693, -2.04], [0.0, 0.0, -0.68], [0.0, 3.846, -0.68], [3.846, 0.0, -0.68], [3.846, 3.846, -0.68], [0.0, 1.923, 0.68], [0.0, 5.77, 0.68], [3.846, 1.923, 0.68], [3.846, 5.77, 0.68], [1.923, 5.77, 2.04], [1.923, 1.923, 2.04], [5.77, 5.77, 2.04], [5.77, 1.923, 2.04], [1.923, 7.693, 3.4], [1.923, 3.846, 3.4], [5.77, 7.693, 3.4], [5.77, 3.846, 3.4], [3.846, 3.846, 4.76], [3.846, 0.0, 4.76], [0.0, 3.846, 4.76], [0.0, 0.0, 4.76], [3.822, 5.788, 6.142], [3.849, 1.907, 6.141], [7.685, 5.768, 6.112], [7.671, 1.917, 6.123], [5.771, 5.826, 7.473], [1.9, 1.881, 7.48], [1.879, 5.806, 7.516], [5.772, 1.852, 7.524], [5.617, 3.868, 8.758], [1.792, 3.823, 8.803], [1.864, 0.021, 8.935], [6.017, 7.643, 8.984], [3.915, 7.601, 10.111], [3.69, 3.833, 10.157], [7.532, 3.84, 10.131], [0.232, 0.118, 10.655], [6.659, 2.001, 11.33], [4.063, 1.874, 11.517], [6.611, 5.603, 11.514], [3.704, 5.728, 11.608], [1.369, 6.044, 11.964], [1.719, 1.532, 11.998], [5.63, 7.643, 12.401], [5.325, 3.884, 12.491], [0.546, 3.583, 12.616], [3.202, 7.639, 13.59], [3.075, 3.724, 13.617], [6.845, 1.846, 13.973], [6.858, 5.681, 14.037], [1.694, 5.708, 14.335], [1.691, 1.797, 14.473], [5.489, 7.637, 14.786], [5.399, 3.754, 14.836], [0.232, 3.774, 15.58], [0.216, 7.599, 15.607], [4.019, 5.704, 15.575], [3.998, 1.84, 15.665], [6.444, 5.683, 16.675], [2.584, 7.585, 16.406], [6.46, 1.857, 16.674], [2.578, 3.799, 16.496], [4.973, 3.759, 17.537], [1.147, 5.705, 17.495], [4.977, 7.619, 17.489], [1.166, 1.834, 17.445], [7.409, 7.619, 18.493], [3.509, 1.824, 18.392], [7.428, 3.763, 18.49], [3.524, 5.706, 18.37], [5.96, 5.688, 19.353], [2.079, 7.604, 19.369], [5.952, 1.846, 19.36], [2.09, 3.771, 19.355], [0.659, 1.843, 20.385], [4.481, 3.773, 20.206], [0.65, 5.69, 20.403], [4.494, 7.608, 20.209]]}}, {"contact_face": "(001)", "contact_strains_percent": [-4.7, -4.7], "area_angstrom2": 59.2, "formula": "Pt32Si64Zn24", "electron_barrier_eV": 0.53, "hole_barrier_eV": 0.59, "interface_energy_J_per_m2": 0.08, "k_mesh": [4, 4, 1], "largest_force_eV_per_angstrom": 0.064, "relaxation_settled": true, "thickest_mixed_layer_angstrom": 0.0, "contact_atoms": 56, "contact_atoms_over_3.6_angstrom_from_the_semiconductors": 32, "structure_from_the_learned_potential": {"lattice_angstrom": [[7.693, 0.0, 0.0], [0.0, 7.693, 0.0], [-1.926, -0.014, 34.664]], "species": ["Zn", "Zn", "Zn", "Zn", "Zn", "Zn", "Zn", "Zn", "Pt", "Pt", "Pt", "Pt", "Pt", "Pt", "Pt", "Pt", "Si", "Si", "Si", "Si", "Si", "Si", "Si", "Si", "Si", "Si", "Si", "Si", "Si", "Si", "Si", "Si", "Si", "Si", "Si", "Si", "Si", "Si", "Si", "Si", "Si", "Si", "Si", "Si", "Si", "Si", "Si", "Si", "Si", "Si", "Si", "Si", "Si", "Si", "Si", "Si", "Si", "Si", "Si", "Si", "Si", "Si", "Si", "Si", "Si", "Si", "Si", "Si", "Si", "Si", "Si", "Si", "Si", "Si", "Si", "Si", "Si", "Si", "Si", "Si", "Pt", "Pt", "Pt", "Pt", "Pt", "Pt", "Pt", "Pt", "Zn", "Zn", "Zn", "Zn", "Zn", "Zn", "Zn", "Zn", "Pt", "Pt", "Pt", "Pt", "Pt", "Pt", "Pt", "Pt", "Zn", "Zn", "Zn", "Zn", "Zn", "Zn", "Zn", "Zn", "Pt", "Pt", "Pt", "Pt", "Pt", "Pt", "Pt", "Pt"], "cartesian_positions_angstrom": [[7.694, 5.782, -13.671], [3.848, 1.935, -13.671], [7.694, 1.935, -13.671], [3.848, 5.782, -13.671], [1.925, 3.86, -13.617], [1.925, 0.013, -13.617], [5.772, 0.013, -13.617], [5.772, 3.86, -13.617], [1.926, 5.782, -11.764], [1.926, 1.936, -11.764], [5.772, 1.936, -11.763], [5.772, 5.782, -11.763], [7.696, 3.858, -11.688], [3.85, 3.858, -11.688], [7.696, 7.705, -11.688], [3.85, 7.705, -11.688], [7.696, 5.782, -10.23], [3.848, 5.782, -10.23], [3.849, 1.936, -10.23], [7.696, 1.936, -10.23], [5.773, 5.774, -8.841], [1.927, 5.773, -8.841], [5.774, 1.927, -8.841], [1.927, 1.927, -8.841], [1.927, 7.696, -7.49], [5.774, 3.85, -7.488], [5.773, 7.696, -7.489], [1.927, 3.849, -7.49], [3.849, 3.848, -6.126], [3.849, 0.002, -6.126], [0.004, 3.848, -6.125], [0.003, 0.002, -6.126], [3.846, 5.77, -4.76], [3.846, 1.923, -4.76], [0.0, 5.77, -4.76], [0.0, 1.923, -4.76], [5.77, 1.923, -3.4], [5.77, 5.77, -3.4], [1.923, 1.923, -3.4], [1.923, 5.77, -3.4], [5.77, 3.846, -2.04], [5.77, 7.693, -2.04], [1.923, 3.846, -2.04], [1.923, 7.693, -2.04], [0.0, 0.0, -0.68], [0.0, 3.846, -0.68], [3.846, 0.0, -0.68], [3.846, 3.846, -0.68], [0.0, 1.923, 0.68], [0.0, 5.77, 0.68], [3.846, 1.923, 0.68], [3.846, 5.77, 0.68], [1.923, 5.77, 2.04], [1.923, 1.923, 2.04], [5.77, 5.77, 2.04], [5.77, 1.923, 2.04], [1.923, 7.693, 3.4], [1.923, 3.846, 3.4], [5.77, 7.693, 3.4], [5.77, 3.846, 3.4], [3.846, 3.846, 4.76], [3.846, 0.0, 4.76], [0.0, 3.846, 4.76], [0.0, 0.0, 4.76], [3.846, 5.769, 6.125], [3.846, 1.923, 6.125], [7.692, 5.769, 6.125], [7.692, 1.923, 6.125], [1.922, 1.919, 7.488], [5.768, 1.919, 7.488], [5.768, 5.766, 7.488], [1.922, 5.766, 7.489], [1.92, 7.688, 8.84], [5.766, 3.841, 8.84], [1.92, 3.841, 8.84], [5.766, 7.688, 8.84], [7.687, 3.841, 10.231], [3.841, 3.841, 10.231], [3.841, 7.687, 10.231], [7.688, 7.687, 10.231], [7.686, 1.917, 11.688], [7.686, 5.763, 11.688], [3.839, 5.763, 11.688], [3.839, 1.917, 11.688], [5.763, 7.687, 11.761], [1.917, 3.841, 11.761], [5.763, 3.841, 11.762], [1.917, 7.687, 11.762], [5.764, 5.766, 13.619], [5.764, 1.919, 13.619], [1.917, 1.92, 13.619], [1.917, 5.766, 13.619], [7.688, 3.842, 13.672], [7.687, -0.004, 13.672], [3.841, 3.842, 13.672], [3.841, -0.004, 13.672], [3.842, 1.919, 15.462], [1.919, -0.004, 15.504], [3.842, 5.766, 15.462], [1.919, 3.842, 15.504], [7.689, 1.919, 15.462], [5.766, -0.004, 15.504], [7.689, 5.766, 15.462], [5.766, 3.842, 15.504], [5.766, 1.92, 17.331], [3.843, -0.003, 17.335], [5.766, 5.767, 17.331], [3.843, 3.844, 17.335], [1.92, 1.92, 17.331], [7.69, -0.003, 17.335], [1.92, 5.767, 17.331], [7.689, 3.844, 17.335], [3.845, 1.92, 19.158], [1.922, -0.003, 19.2], [3.845, 5.767, 19.158], [1.922, 3.843, 19.199], [7.692, 1.92, 19.158], [5.768, -0.003, 19.199], [7.692, 5.767, 19.158], [5.768, 3.843, 19.2]]}, "structure_relaxed_in_r2scan": {"lattice_angstrom": [[7.693, 0.0, 0.0], [0.0, 7.693, 0.0], [-1.928, -0.011, 34.621]], "species": ["Zn", "Zn", "Zn", "Zn", "Zn", "Zn", "Zn", "Zn", "Pt", "Pt", "Pt", "Pt", "Pt", "Pt", "Pt", "Pt", "Si", "Si", "Si", "Si", "Si", "Si", "Si", "Si", "Si", "Si", "Si", "Si", "Si", "Si", "Si", "Si", "Si", "Si", "Si", "Si", "Si", "Si", "Si", "Si", "Si", "Si", "Si", "Si", "Si", "Si", "Si", "Si", "Si", "Si", "Si", "Si", "Si", "Si", "Si", "Si", "Si", "Si", "Si", "Si", "Si", "Si", "Si", "Si", "Si", "Si", "Si", "Si", "Si", "Si", "Si", "Si", "Si", "Si", "Si", "Si", "Si", "Si", "Si", "Si", "Pt", "Pt", "Pt", "Pt", "Pt", "Pt", "Pt", "Pt", "Zn", "Zn", "Zn", "Zn", "Zn", "Zn", "Zn", "Zn", "Pt", "Pt", "Pt", "Pt", "Pt", "Pt", "Pt", "Pt", "Zn", "Zn", "Zn", "Zn", "Zn", "Zn", "Zn", "Zn", "Pt", "Pt", "Pt", "Pt", "Pt", "Pt", "Pt", "Pt"], "cartesian_positions_angstrom": [[7.694, 5.778, -13.65], [3.848, 1.932, -13.65], [7.694, 1.932, -13.65], [3.848, 5.778, -13.65], [1.924, 3.855, -13.589], [1.924, 0.009, -13.589], [5.771, 0.009, -13.588], [5.771, 3.855, -13.588], [1.924, 5.778, -11.724], [1.924, 1.931, -11.724], [5.771, 1.931, -11.723], [5.771, 5.778, -11.723], [7.694, 3.854, -11.683], [3.847, 3.854, -11.683], [7.694, 7.701, -11.683], [3.847, 7.701, -11.683], [7.694, 5.778, -10.237], [3.848, 5.778, -10.237], [3.848, 1.931, -10.237], [7.694, 1.931, -10.237], [5.771, 5.774, -8.849], [1.924, 5.774, -8.848], [5.771, 1.927, -8.849], [1.925, 1.927, -8.848], [1.924, 7.697, -7.496], [5.771, 3.85, -7.497], [5.77, 7.697, -7.498], [1.924, 3.85, -7.496], [3.848, 3.847, -6.133], [3.848, 0.0, -6.133], [0.001, 3.847, -6.133], [0.0, 0.0, -6.133], [3.846, 5.77, -4.76], [3.846, 1.923, -4.76], [0.0, 5.77, -4.76], [0.0, 1.923, -4.76], [5.77, 1.923, -3.4], [5.77, 5.77, -3.4], [1.923, 1.923, -3.4], [1.923, 5.77, -3.4], [5.77, 3.846, -2.04], [5.77, 7.693, -2.04], [1.923, 3.846, -2.04], [1.923, 7.693, -2.04], [0.0, 0.0, -0.68], [0.0, 3.846, -0.68], [3.846, 0.0, -0.68], [3.846, 3.846, -0.68], [0.0, 1.923, 0.68], [0.0, 5.77, 0.68], [3.846, 1.923, 0.68], [3.846, 5.77, 0.68], [1.923, 5.77, 2.04], [1.923, 1.923, 2.04], [5.77, 5.77, 2.04], [5.77, 1.923, 2.04], [1.923, 7.693, 3.4], [1.923, 3.846, 3.4], [5.77, 7.693, 3.4], [5.77, 3.846, 3.4], [3.846, 3.846, 4.76], [3.846, 0.0, 4.76], [0.0, 3.846, 4.76], [0.0, 0.0, 4.76], [3.845, 5.769, 6.134], [3.845, 1.923, 6.134], [7.691, 5.769, 6.134], [7.691, 1.923, 6.134], [1.922, 1.922, 7.499], [5.768, 1.922, 7.499], [5.768, 5.768, 7.499], [1.922, 5.768, 7.499], [1.92, 7.691, 8.853], [5.766, 3.845, 8.853], [1.92, 3.845, 8.853], [5.766, 7.691, 8.853], [7.689, 3.844, 10.243], [3.843, 3.844, 10.243], [3.842, 7.691, 10.243], [7.689, 7.691, 10.243], [7.689, 1.921, 11.69], [7.689, 5.767, 11.69], [3.842, 5.767, 11.69], [3.842, 1.921, 11.69], [5.766, 7.69, 11.731], [1.919, 3.844, 11.731], [5.766, 3.844, 11.731], [1.919, 7.69, 11.731], [5.766, 5.767, 13.598], [5.766, 1.921, 13.598], [1.919, 1.921, 13.598], [1.919, 5.767, 13.598], [7.689, 3.844, 13.66], [7.689, -0.002, 13.66], [3.842, 3.844, 13.66], [3.842, -0.003, 13.66], [3.842, 1.921, 15.442], [1.919, -0.003, 15.492], [3.842, 5.767, 15.442], [1.919, 3.844, 15.492], [7.689, 1.921, 15.442], [5.766, -0.003, 15.492], [7.689, 5.767, 15.442], [5.766, 3.844, 15.492], [5.766, 1.921, 17.318], [3.843, -0.002, 17.315], [5.766, 5.767, 17.318], [3.843, 3.844, 17.315], [1.919, 1.921, 17.318], [7.689, -0.002, 17.315], [1.919, 5.767, 17.318], [7.689, 3.844, 17.315], [3.843, 1.921, 19.141], [1.919, -0.003, 19.19], [3.843, 5.767, 19.141], [1.919, 3.844, 19.19], [7.689, 1.921, 19.141], [5.766, -0.003, 19.19], [7.689, 5.767, 19.141], [5.766, 3.844, 19.19]]}}, {"contact_face": "(100)", "contact_strains_percent": [2.6, -3.0], "area_angstrom2": 88.8, "formula": "Pt47Si106Zn36", "electron_barrier_eV": 0.6, "hole_barrier_eV": 0.52, "interface_energy_J_per_m2": 0.54, "k_mesh": [4, 4, 1], "largest_force_eV_per_angstrom": 0.047, "relaxation_settled": true, "thickest_mixed_layer_angstrom": 1.2, "contact_atoms": 83, "contact_atoms_over_3.6_angstrom_from_the_semiconductors": 48, "structure_from_the_learned_potential": {"lattice_angstrom": [[3.846, 7.693, 0.0], [-7.693, 7.693, 0.0], [0.481, -1.268, 37.385]], "species": ["Pt", "Pt", "Pt", "Pt", "Pt", "Pt", "Pt", "Pt", "Pt", "Zn", "Zn", "Zn", "Zn", "Zn", "Zn", "Zn", "Zn", "Zn", "Pt", "Pt", "Pt", "Pt", "Pt", "Pt", "Pt", "Si", "Pt", "Si", "Si", "Si", "Si", "Pt", "Pt", "Si", "Si", "Si", "Si", "Si", "Si", "Si", "Si", "Si", "Si", "Si", "Si", "Si", "Si", "Si", "Si", "Si", "Si", "Si", "Si", "Si", "Si", "Si", "Si", "Si", "Si", "Si", "Si", "Si", "Si", "Si", "Si", "Si", "Si", "Si", "Si", "Si", "Si", "Si", "Si", "Si", "Si", "Si", "Si", "Si", "Si", "Si", "Si", "Si", "Si", "Si", "Si", "Si", "Si", "Si", "Si", "Si", "Si", "Si", "Si", "Si", "Si", "Si", "Si", "Si", "Si", "Si", "Si", "Si", "Si", "Si", "Si", "Si", "Si", "Si", "Si", "Si", "Si", "Si", "Si", "Si", "Si", "Si", "Si", "Si", "Si", "Si", "Si", "Si", "Si", "Si", "Si", "Si", "Si", "Si", "Si", "Pt", "Si", "Si", "Si", "Pt", "Si", "Pt", "Si", "Pt", "Pt", "Pt", "Pt", "Pt", "Pt", "Pt", "Zn", "Zn", "Zn", "Zn", "Zn", "Zn", "Zn", "Zn", "Zn", "Pt", "Pt", "Pt", "Pt", "Pt", "Pt", "Pt", "Pt", "Pt", "Zn", "Zn", "Zn", "Zn", "Zn", "Zn", "Zn", "Zn", "Zn", "Pt", "Pt", "Pt", "Pt", "Pt", "Pt", "Pt", "Pt", "Pt", "Zn", "Zn", "Zn", "Zn", "Zn", "Zn", "Zn", "Zn", "Zn"], "cartesian_positions_angstrom": [[-2.407, 7.714, -15.824], [-0.717, 3.444, -15.868], [1.905, 8.569, -15.838], [0.606, 5.987, -15.797], [-5.376, 9.43, -15.735], [-1.193, 10.303, -15.737], [-4.077, 11.956, -15.724], [-3.721, 5.156, -15.716], [-6.67, 6.808, -15.673], [-0.212, 8.15, -14.487], [1.364, 3.871, -14.445], [-2.808, 3.063, -14.434], [0.107, 1.363, -14.41], [-4.492, 7.333, -14.389], [-1.549, 5.446, -14.316], [2.761, 6.484, -14.269], [-3.245, 9.772, -14.194], [-2.028, 12.312, -14.188], [0.56, 5.996, -12.963], [-2.211, 7.573, -12.946], [1.752, 8.858, -12.817], [-5.638, 9.604, -12.799], [-3.738, 5.177, -12.744], [-0.91, 10.134, -12.744], [-6.292, 6.759, -12.653], [2.051, 4.256, -12.004], [-3.381, 11.266, -11.977], [0.032, 0.819, -11.817], [-2.669, 3.386, -11.682], [-4.197, 7.691, -11.645], [-0.243, 7.865, -11.626], [-0.247, 3.546, -11.591], [2.632, 6.453, -11.091], [-3.019, 13.184, -10.73], [-0.039, 5.614, -10.422], [-3.729, 5.74, -10.356], [-3.922, 9.669, -10.339], [-0.045, 9.673, -10.165], [-0.064, 1.991, -9.858], [-1.883, 5.783, -8.943], [1.838, 5.827, -8.944], [-2.011, 9.64, -8.888], [-5.56, 5.688, -8.854], [-5.707, 9.656, -8.787], [1.807, 9.58, -8.683], [-1.92, 7.694, -7.541], [-5.735, 7.668, -7.521], [1.966, 3.919, -7.514], [-1.936, 3.896, -7.484], [-1.921, 11.51, -7.467], [1.875, 7.636, -7.429], [3.86, 7.673, -6.144], [0.016, 3.864, -6.144], [-0.039, 7.683, -6.102], [0.003, 11.546, -6.109], [-3.83, 7.681, -6.136], [-3.842, 11.56, -6.113], [0.0, 1.923, -4.76], [0.0, 5.77, -4.76], [0.0, 9.616, -4.76], [-3.846, 5.77, -4.76], [-3.846, 9.616, -4.76], [-3.846, 13.462, -4.76], [-1.923, 13.462, -3.4], [-5.77, 9.616, -3.4], [1.923, 5.77, -3.4], [1.923, 9.616, -3.4], [-1.923, 5.77, -3.4], [-1.923, 9.616, -3.4], [-5.77, 7.693, -2.04], [-5.77, 11.539, -2.04], [1.923, 7.693, -2.04], [-1.923, 3.846, -2.04], [-1.923, 7.693, -2.04], [-1.923, 11.539, -2.04], [0.0, 11.539, -0.68], [-3.846, 7.693, -0.68], [-3.846, 11.539, -0.68], [3.846, 7.693, -0.68], [0.0, 3.846, -0.68], [0.0, 7.693, -0.68], [-3.846, 5.77, 0.68], [-3.846, 9.616, 0.68], [-3.846, 13.462, 0.68], [0.0, 1.923, 0.68], [0.0, 5.77, 0.68], [0.0, 9.616, 0.68], [1.923, 9.616, 2.04], [-1.923, 5.77, 2.04], [-1.923, 9.616, 2.04], [-1.923, 13.462, 2.04], [-5.77, 9.616, 2.04], [1.923, 5.77, 2.04], [-1.923, 3.846, 3.4], [-1.923, 7.693, 3.4], [-1.923, 11.539, 3.4], [-5.77, 7.693, 3.4], [-5.77, 11.539, 3.4], [1.923, 7.693, 3.4], [3.846, 7.693, 4.76], [0.0, 3.846, 4.76], [0.0, 7.693, 4.76], [0.0, 11.539, 4.76], [-3.846, 7.693, 4.76], [-3.846, 11.539, 4.76], [-0.028, 1.938, 6.106], [0.031, 5.751, 6.135], [-0.003, 9.635, 6.138], [-3.854, 5.742, 6.102], [-3.86, 9.64, 6.121], [-3.835, 13.446, 6.151], [-1.931, 5.651, 7.437], [-5.811, 9.686, 7.458], [-1.943, 9.654, 7.495], [-1.893, 13.408, 7.513], [-1.916, 1.986, 7.512], [1.944, 5.748, 7.554], [-1.928, 7.607, 8.638], [-5.656, 7.737, 8.687], [1.895, 7.749, 8.813], [1.833, 3.822, 8.962], [-1.907, 11.52, 8.992], [-1.962, 3.851, 8.996], [-0.092, 7.753, 10.018], [-3.681, 7.722, 10.129], [-3.909, 11.573, 10.272], [-0.055, 3.962, 10.454], [0.005, 11.318, 10.461], [3.159, 8.064, 10.749], [-6.082, 7.484, 10.917], [-3.982, 13.451, 11.628], [-4.061, 5.885, 11.629], [-0.126, 6.138, 11.69], [-0.201, 9.321, 11.739], [-2.563, 9.047, 11.778], [-0.841, 2.314, 12.02], [-6.158, 9.684, 12.059], [-3.905, 10.843, 12.562], [2.023, 7.106, 12.667], [1.122, 4.346, 12.761], [-2.136, 6.824, 12.818], [-3.248, 4.018, 12.876], [-2.172, 13.263, 13.079], [-4.82, 8.142, 13.254], [1.416, 9.412, 14.128], [-1.068, 4.316, 14.214], [-1.495, 11.049, 14.283], [0.078, 6.928, 14.339], [-4.538, 12.87, 14.362], [-7.109, 7.722, 14.384], [-2.702, 8.646, 14.566], [-5.778, 10.272, 14.572], [-3.957, 5.978, 14.585], [2.262, 7.343, 15.696], [-3.124, 3.796, 15.766], [-0.336, 2.187, 15.733], [0.988, 4.754, 15.76], [-3.59, 10.742, 15.808], [-0.575, 9.008, 15.84], [-1.842, 6.398, 15.884], [-2.367, 13.264, 15.87], [-4.906, 8.144, 15.97], [-1.062, 4.283, 17.289], [0.251, 6.864, 17.304], [-2.745, 8.565, 17.307], [-5.804, 10.315, 17.253], [1.5, 9.408, 17.305], [-1.447, 11.141, 17.248], [-4.542, 12.881, 17.227], [-4.046, 5.975, 17.304], [-7.108, 7.735, 17.228], [-1.92, 6.43, 18.726], [-0.657, 9.012, 18.759], [-3.625, 10.722, 18.675], [1.082, 4.717, 18.721], [-3.208, 3.868, 18.732], [-2.372, 13.273, 18.717], [2.378, 7.282, 18.701], [-4.926, 8.155, 18.739], [-0.208, 2.155, 18.682], [-1.084, 4.313, 20.17], [0.222, 6.876, 20.142], [-2.804, 8.579, 20.174], [-5.731, 10.278, 20.14], [1.459, 9.437, 20.154], [-1.51, 11.165, 20.174], [-4.451, 12.818, 20.186], [-4.095, 6.017, 20.169], [-7.005, 7.686, 20.159]]}, "structure_relaxed_in_r2scan": {"lattice_angstrom": [[3.846, 7.693, 0.0], [-7.693, 7.693, 0.0], [0.502, -1.304, 37.358]], "species": ["Pt", "Pt", "Pt", "Pt", "Pt", "Pt", "Pt", "Pt", "Pt", "Zn", "Zn", "Zn", "Zn", "Zn", "Zn", "Zn", "Zn", "Zn", "Pt", "Pt", "Pt", "Pt", "Pt", "Pt", "Pt", "Si", "Pt", "Si", "Si", "Si", "Si", "Pt", "Pt", "Si", "Si", "Si", "Si", "Si", "Si", "Si", "Si", "Si", "Si", "Si", "Si", "Si", "Si", "Si", "Si", "Si", "Si", "Si", "Si", "Si", "Si", "Si", "Si", "Si", "Si", "Si", "Si", "Si", "Si", "Si", "Si", "Si", "Si", "Si", "Si", "Si", "Si", "Si", "Si", "Si", "Si", "Si", "Si", "Si", "Si", "Si", "Si", "Si", "Si", "Si", "Si", "Si", "Si", "Si", "Si", "Si", "Si", "Si", "Si", "Si", "Si", "Si", "Si", "Si", "Si", "Si", "Si", "Si", "Si", "Si", "Si", "Si", "Si", "Si", "Si", "Si", "Si", "Si", "Si", "Si", "Si", "Si", "Si", "Si", "Si", "Si", "Si", "Si", "Si", "Si", "Si", "Si", "Si", "Si", "Si", "Pt", "Si", "Si", "Si", "Pt", "Si", "Pt", "Si", "Pt", "Pt", "Pt", "Pt", "Pt", "Pt", "Pt", "Zn", "Zn", "Zn", "Zn", "Zn", "Zn", "Zn", "Zn", "Zn", "Pt", "Pt", "Pt", "Pt", "Pt", "Pt", "Pt", "Pt", "Pt", "Zn", "Zn", "Zn", "Zn", "Zn", "Zn", "Zn", "Zn", "Zn", "Pt", "Pt", "Pt", "Pt", "Pt", "Pt", "Pt", "Pt", "Pt", "Zn", "Zn", "Zn", "Zn", "Zn", "Zn", "Zn", "Zn", "Zn"], "cartesian_positions_angstrom": [[-2.427, 7.75, -15.836], [-0.719, 3.467, -15.871], [1.87, 8.616, -15.856], [0.582, 6.028, -15.772], [-5.416, 9.497, -15.725], [-1.224, 10.359, -15.763], [-4.125, 12.018, -15.703], [-3.77, 5.223, -15.716], [-6.717, 6.859, -15.657], [-0.233, 8.171, -14.504], [1.311, 3.95, -14.399], [-2.826, 3.131, -14.458], [0.067, 1.397, -14.417], [-4.522, 7.394, -14.398], [-1.564, 5.483, -14.331], [2.701, 6.539, -14.211], [-3.276, 9.804, -14.208], [-2.064, 12.356, -14.168], [0.448, 6.068, -12.832], [-2.277, 7.617, -12.979], [1.727, 8.941, -12.857], [-5.712, 9.67, -12.809], [-3.722, 5.193, -12.75], [-0.946, 10.18, -12.853], [-6.285, 6.8, -12.667], [2.013, 4.284, -11.99], [-3.424, 11.263, -11.954], [-0.018, 0.815, -11.848], [-2.727, 3.377, -11.645], [-4.229, 7.668, -11.633], [-0.33, 8.051, -11.715], [-0.248, 3.481, -11.562], [2.618, 6.458, -11.04], [-3.016, 13.209, -10.762], [-0.019, 5.527, -10.398], [-3.737, 5.737, -10.348], [-3.904, 9.644, -10.324], [0.002, 9.654, -10.074], [-0.058, 1.908, -9.835], [-1.872, 5.8, -8.967], [1.825, 5.802, -8.919], [-1.997, 9.638, -8.869], [-5.569, 5.669, -8.862], [-5.696, 9.628, -8.785], [1.842, 9.548, -8.626], [-1.916, 7.692, -7.535], [-5.717, 7.644, -7.519], [1.964, 3.894, -7.509], [-1.92, 3.903, -7.491], [-1.933, 11.51, -7.46], [1.894, 7.604, -7.392], [3.881, 7.668, -6.134], [0.019, 3.863, -6.141], [-0.039, 7.679, -6.095], [0.006, 11.547, -6.119], [-3.824, 7.677, -6.132], [-3.846, 11.555, -6.107], [0.0, 1.923, -4.76], [0.0, 5.77, -4.76], [0.0, 9.616, -4.76], [-3.846, 5.77, -4.76], [-3.846, 9.616, -4.76], [-3.846, 13.462, -4.76], [-1.923, 13.462, -3.4], [-5.77, 9.616, -3.4], [1.923, 5.77, -3.4], [1.923, 9.616, -3.4], [-1.923, 5.77, -3.4], [-1.923, 9.616, -3.4], [-5.77, 7.693, -2.04], [-5.77, 11.539, -2.04], [1.923, 7.693, -2.04], [-1.923, 3.846, -2.04], [-1.923, 7.693, -2.04], [-1.923, 11.539, -2.04], [0.0, 11.539, -0.68], [-3.846, 7.693, -0.68], [-3.846, 11.539, -0.68], [3.846, 7.693, -0.68], [0.0, 3.846, -0.68], [0.0, 7.693, -0.68], [-3.846, 5.77, 0.68], [-3.846, 9.616, 0.68], [-3.846, 13.462, 0.68], [0.0, 1.923, 0.68], [0.0, 5.77, 0.68], [0.0, 9.616, 0.68], [1.923, 9.616, 2.04], [-1.923, 5.77, 2.04], [-1.923, 9.616, 2.04], [-1.923, 13.462, 2.04], [-5.77, 9.616, 2.04], [1.923, 5.77, 2.04], [-1.923, 3.846, 3.4], [-1.923, 7.693, 3.4], [-1.923, 11.539, 3.4], [-5.77, 7.693, 3.4], [-5.77, 11.539, 3.4], [1.923, 7.693, 3.4], [3.846, 7.693, 4.76], [0.0, 3.846, 4.76], [0.0, 7.693, 4.76], [0.0, 11.539, 4.76], [-3.846, 7.693, 4.76], [-3.846, 11.539, 4.76], [-0.032, 1.941, 6.104], [0.049, 5.745, 6.128], [0.001, 9.642, 6.138], [-3.852, 5.739, 6.102], [-3.857, 9.642, 6.124], [-3.832, 13.442, 6.15], [-1.913, 5.628, 7.41], [-5.817, 9.701, 7.45], [-1.933, 9.675, 7.495], [-1.893, 13.397, 7.514], [-1.915, 1.997, 7.515], [1.957, 5.73, 7.557], [-1.899, 7.595, 8.578], [-5.637, 7.744, 8.652], [1.896, 7.744, 8.793], [1.846, 3.808, 8.986], [-1.905, 11.529, 9.024], [-1.941, 3.863, 9.02], [-0.087, 7.716, 9.98], [-3.674, 7.711, 10.02], [-3.9, 11.542, 10.317], [-0.029, 3.977, 10.48], [0.016, 11.314, 10.466], [3.155, 8.076, 10.734], [-6.1, 7.504, 10.883], [-3.998, 13.452, 11.606], [-4.048, 6.034, 11.679], [-0.104, 6.213, 11.75], [-0.195, 9.311, 11.683], [-2.556, 8.964, 11.717], [-0.8, 2.305, 12.041], [-6.119, 9.694, 12.054], [-3.827, 10.768, 12.62], [2.07, 7.136, 12.698], [1.15, 4.357, 12.737], [-2.118, 6.842, 12.894], [-3.303, 4.059, 12.829], [-2.185, 13.227, 13.044], [-4.816, 8.087, 13.235], [1.378, 9.442, 14.067], [-1.083, 4.34, 14.179], [-1.498, 11.021, 14.261], [0.093, 6.916, 14.339], [-4.547, 12.885, 14.34], [-7.134, 7.74, 14.337], [-2.73, 8.673, 14.564], [-5.791, 10.272, 14.548], [-3.979, 5.977, 14.602], [2.25, 7.373, 15.69], [-3.131, 3.792, 15.742], [-0.362, 2.217, 15.691], [0.986, 4.761, 15.748], [-3.609, 10.764, 15.787], [-0.578, 8.998, 15.82], [-1.853, 6.408, 15.884], [-2.381, 13.281, 15.854], [-4.933, 8.17, 15.964], [-1.075, 4.296, 17.267], [0.237, 6.867, 17.296], [-2.755, 8.578, 17.288], [-5.819, 10.327, 17.221], [1.489, 9.424, 17.288], [-1.456, 11.151, 17.217], [-4.548, 12.899, 17.204], [-4.063, 6.0, 17.289], [-7.12, 7.745, 17.196], [-1.94, 6.444, 18.71], [-0.67, 9.029, 18.742], [-3.636, 10.742, 18.649], [1.084, 4.72, 18.699], [-3.221, 3.89, 18.716], [-2.376, 13.281, 18.706], [2.365, 7.294, 18.665], [-4.941, 8.183, 18.732], [-0.211, 2.164, 18.646], [-1.083, 4.308, 20.146], [0.215, 6.882, 20.11], [-2.82, 8.598, 20.158], [-5.738, 10.299, 20.128], [1.461, 9.455, 20.129], [-1.534, 11.18, 20.159], [-4.467, 12.835, 20.169], [-4.118, 6.047, 20.156], [-7.016, 7.686, 20.126]]}}], "notes_on_the_results": {"notes": ["the chemical potentials given are in the middle of the range that the two crystals allow; the search could add or remove atoms at those, as if from a reservoir, and the interface energy includes what that gained; had the two crystals been their only source, with pure elements left over, the same cells would give about 0.9 J/m², or less if those elements reacted in turn", "in 2 of its 4 cells the two crystals have mixed, so the interface isn't abrupt: the barrier there is that of the mixed layer found, and not of the contact's own crystal and face, and the interface energy includes the heat of that reaction, as far as this thin cell and short search let it go"]}, "run_times": ["structure search with the learned potential PET-MAD, 8 runs (120 to 189 atoms): 518 to 1,291 s each on 16 vCPUs (AMD EPYC, Intel Xeon).", "r²SCAN relaxation in our DFT code, 4 runs (120 to 189 atoms): 59 to 422 s each on 16 vCPUs (AMD EPYC, Intel Xeon).", "r²SCAN single point in our DFT code (163 atoms): 873 s on 16 vCPUs (AMD EPYC).", "r²SCAN single point in our DFT code, 2 runs (120 to 127 atoms): 88 to 109 s each on 16 vCPUs (AMD EPYC).", "r²SCAN single point in our DFT code (189 atoms): 130 s on 60 vCPUs (AMD EPYC)."]}